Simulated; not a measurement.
{"formula": "BaTiO3", "space_group": "R3m", "property": "point defect", "of": {"defect": "interstitial Ti"}, "method": {"name": "r²SCAN supercell at one k-point, searched from several starting structures in PBEsol, relaxed in VASP, given its energies by single points in our DFT code, corrected for its size, and set against HSE06's band edges, with VASP's changes of energy in a larger supercell of 130 atoms", "program": "VASP 6.6.1 for the supercells' structures, with our DFT code for their energies, our DFT code for the band edges and the permittivity, and pydefect 0.10.1 for the correction", "known_error": "This sort of defect wasn't checked systematically, but donors' levels deeper than 0.1 eV were 0.4 eV from measured ones on average, and anion vacancies' 0.6 eV; formation energies were 0.5 eV off for Schottky and Frenkel pairs, nearly all in halides, and a like calculation of neutral oxygen vacancies was 0.8 eV off; those tests had no larger supercell. All those tests but the oxygen vacancies' had VASP's energies for the supercells, and not our DFT code's. The cells weren't relaxed again in our DFT code, which would usually change the energies only slightly. A capture's relaxation and emission peak are more sensitive to that."}, "notes": ["Charges from +4 to +2 were calculated, in a supercell of 60 atoms whose images lie 9.8 Å apart. There, at one mean-value k-point, away from Γ, VASP relaxed 15 defect structures with PBEsol, and then, with r²SCAN, the best at each charge that the defect held. A relaxation stops, often at its first step in the second functional, once it is predicted to gain under 4 meV more in the first or 8 meV in the second, and that gain is counted. One that runs out of steps may have up to 50 meV left. The size correction (after Kumagai and Oba) uses a static permittivity of 24 to 46 by axis.", "Where Ti has a partly filled d or f shell, its levels are less sure, since r²SCAN misplaces such a shell.", "Each charge's spin was chosen in PBEsol, at a k-point that splits degenerate levels, so a higher one may be the true one. Only its likeliest places were calculated, so a lower one may have been missed. Only the nearest neighbours are listed, so longer bonds may be left out. In such a compound of Ti, HSE06's gap may be too wide as well as too narrow, and the levels' depths err with it. The edges' error also passes into the formation energies of charged states, and of those with a shallow or localised carrier.", "The remaining notes are on the crystal's structure and ground state.", "The gap in r²SCAN is typically 20 to 30% too narrow, by our tests."], "caution": "Some of these results are doubtful; see the notes after them.", "structure": {"cell": {"a": 5.68, "c": 6.994}, "sites": [["Ba", "3a", 0, 0, 0], ["Ti", "3a", 0, 0, 0.4865], ["O", "9b", 0.1635, 0.8365, 0.3496]], "relaxed_in": "r²SCAN", "starting_structure": "a measured one from the Crystallography Open Database"}, "values": {"host_band_gap_eV": 3.96, "stable_charges": [4, 3, 2, 1], "further_charges_may_be_stable": true, "transition_levels": [{"charges": "+4/+3", "above_valence_band_eV": 2.42, "below_conduction_band_eV": 1.54}, {"charges": "+3/+2", "above_valence_band_eV": 3.66, "below_conduction_band_eV": 0.3}, {"charges": "+2/+1", "above_valence_band_eV": null, "below_conduction_band_eV": null}], "formation_energy_with_fermi_level_at_valence_band_top_eV": {"+4": -8.39, "+3": -5.98, "+2": -2.31, "+1": null}, "formation_energy_with_fermi_level_in_mid_gap_eV": -0.47, "growth_for_these_energies": {"favours_the_defect": "most", "chemical_potentials_from_elements_at_0_K_eV": {"Ti": -0.27}, "in_equilibrium_with": ["solid Ti₂O from the Materials Project", "solid Ba₂TiO₄ from the Materials Project"]}, "opposite_growth": {"chemical_potentials_from_elements_at_0_K_eV": {"Ti": -8.88}, "in_equilibrium_with": ["O₂ gas at 1000 K and 1 bar", "solid Ba₂TiO₄ from the Materials Project"], "adds_to_formation_energy_eV": 8.62}, "unpaired_electrons": {"+4": 0, "+3": 1, "+2": 0}, "capture_of_a_carrier": {"charge_before": 3, "captures": "hole", "zero_phonon_line_eV": 2.42, "relaxation_energy_eV": 0.61, "mean_phonon_energy_meV": null, "huang_rhys_factor": null, "classical_barrier_to_nonradiative_capture_eV": null, "emission_peak_if_radiative_eV": 1.81, "emission_width_at_300_K_eV": 0.53}}, "ground_state": {"method": "r²SCAN", "program": "our DFT code", "energy_above_hull_meV_per_atom": 0, "magnetic_order": "none"}, "notes_on_the_results": {"notes": ["Aligned by the mean electrostatic potential, HSE06's valence-band top lies 0.71 eV below r²SCAN's, and its conduction-band bottom 0.42 eV above r²SCAN's, whose gap is 2.82 eV with the supercell's settings. Unless it is said below, a deep level stays put while those edges move, so its depth changes by that edge's shift.", "The formation energies and levels are from single points in our DFT code with r²SCAN, at the same k-point, on the structures that VASP relaxed: the perfect cell's and the defect's at charges of +4, +3 and +2. The elements' energies are our DFT code's too, as the chemical potentials are. The structures, the spins, the orbitals that decide which states count, the band masses, the changes in the larger supercell and the relaxation that follows a capture are VASP's. So are r²SCAN's own gap and band edges above, and the energy by which the perfect crystal traps a carrier, which therefore compares only roughly with the energies here.", "With r²SCAN, VASP also relaxed the states that are stable or nearly so in a larger supercell, of 130 atoms whose images lie 12.7 Å apart, and corrected them likewise. That changed their energies by +0.28 eV at +4, +0.14 eV at +3 and −0.22 eV at +2. The results include those changes, while the structures, the relaxation that follows a capture and any other state's energy are the first cell's. Counting from the valence-band top, the first cell alone gave (+4/+3) at 2.56 eV; (+3/+2) not settled; (+2/+1) not settled; (+1/0) not settled. A still larger cell might move (+4/+3), (+3/+2) and the formation energy by up to as much again, either way.", "The level (+2/+1) isn't settled: at a charge of +1, its electron might trap itself in so polar a crystal, and no distortion that would trap it was calculated. It isn't known whether the defect can turn negative.", "At a charge of +4, it has 5 O at 1.80 to 2.11 Å, and one O atom has moved 0.8 Å towards it. At a charge of +3, with one unpaired electron and 69% of the atoms' spin on one Ti, it has 4 O at 1.91 Å. At a charge of +2, it has 3 O at 1.85 to 2.02 Å.", "From its element at 0 K, whatever else that would form, it costs 0.27 eV less.", "At a charge of +3 the defect can capture a hole from the valence-band top, which frees 2.42 eV. The atoms then move, and give 0.61 eV to phonons, so the emission peaks at 1.81 eV. Of that relaxation, 0.31 eV is the correction for the cell's size, mostly for the ions' polarisation beyond it. The motion and its forces are only those within the cell. By the forces that set off that motion, the phonons' mean energy is 72 meV, and so the Huang–Rhys factor is 8.5. That makes the band 0.50 eV wide at half its height in the cold, and 0.53 eV at 300 K. The two states' parabolas cross 1.3 eV up, which is the classical barrier to capture without light. Any error in HSE06's gap passes into these energies. The atoms' path between the two charges isn't known, so the phonons' energy, the Huang–Rhys factor and the barrier can't be trusted. The hole is taken from its band's edge, though by this method it first traps itself in this crystal, by 0.29 eV, which would lower the zero-phonon line by as much. In our tests in GaN, this method's emission peaks were 0.15 to 0.9 eV too low.", "These further numbers aren't settled. With a calculated band mass of 2.5 free-electron masses, a hydrogen-like model would bind the electron at a charge of +1 by roughly 0.098 eV.", "Whether a charge more negative than +1 is stable isn't known, since that turns on an energy that this method can't give.", "These numbers aren't settled, and are only for information. With the Fermi level at the valence-band top, the formation energy came out at 1.55 eV or less at a charge of +1 and 5.49 eV or less at 0. A bound isn't a run's energy, but that of the next charge with a weakly bound carrier added.", "O₂ is taken as no richer than at 1000 K and 1 bar, and all else is at 0 K. With the Fermi level less than 2.10 eV above the valence-band top its energy is below zero, so it would form until it had pushed the Fermi level back."]}, "run_times": {"this_property": ["Our DFT code, r²SCAN single point, 6 runs: from 6 s (5 atoms, 128 k-points) to 83 s (61 atoms, 1 k-point, spin-polarised, charged cell) on 4 vCPUs, summing to 3.0 min.", "Our DFT code, HSE06 single point with band energies (5 atoms, 128 k-points, bands at 2 k-points): 14 s on 16 vCPUs (AMD EPYC).", "Our DFT code, r²SCAN single point with band energies (5 atoms, 250 k-points, bands at 4 k-points): 6 s on 4 vCPUs (AMD EPYC).", "Our DFT code, r²SCAN DFPT Γ-point phonons, permittivity and Born charges with their ground state (5 atoms, 128 k-points, 128-point k-mesh for the density and further k-points of its own for the field's response): 19 s on 4 vCPUs (AMD EPYC).", "pydefect, finite-size charge corrections, 23 runs: 2 to 3 s each on 4 vCPUs, summing to 55 s.", "Its runs, timed or not, include those on the perfect crystal, and any on an element, but not those behind its hull of competing phases."]}}